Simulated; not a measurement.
{"formula": "Ge3N4", "space_group": "Fd-3m", "property": "relaxed structure and ground state", "method": {"name": "RPBE", "program": "dft", "in_general": "The crystal is relaxed with density functional theory in a plane-wave PAW code, using RPBE, a GGA functional, with spin. DFT starts from a learned potential's guess (PET-MAD or PET-OMat) where that lies near the starting structure, and from the starting structure too where the guess goes far. A few collinear magnetic orders are tried wherever a moment survives, and the relaxation keeps the starting symmetry unless such an order lowers it. All this is at 0 K, for perfectly ordered crystals, without zero-point energy, spin–orbit coupling, a Hubbard U or long-range dispersion forces."}, "values": {"volume_Å3_per_atom": 10.46, "density_g_per_cm3": 6.21, "formation_energy_eV_per_atom": 0.276, "band_gap_eV": 1.66, "least_direct_gap_eV": 1.66, "magnetic_order": "none"}, "structure": {"origin_choice": 2, "cell": {"a": 8.367}, "sites": [["Ge", "8a", 0.125, 0.125, 0.125], ["Ge", "16d", 0.5, 0.5, 0.5], ["N", "32e", 0.2583, 0.2583, 0.2583]], "relaxed_in": "RPBE", "starting_structure": "a calculated one from the Materials Project", "before_relaxation": {"space_group": "Fd-3m", "origin_choice": 2, "cell": {"a": 8.312}, "sites": [["Ge", "8a", 0.125, 0.125, 0.125], ["Ge", "16d", 0.5, 0.5, 0.5], ["N", "32e", 0.2582, 0.2582, 0.2582]]}}, "notes_on_the_results": {"notes": ["Relaxed Ge₃N₄: space group Fd-3m, 14 atoms in the primitive cell, 10.46 Å³ per atom, 6.21 g/cm³", "Neighbours: Ge1 has 4 N at 1.93 Å [GeN₄ tetrahedron]. Ge2 has 6 N at 2.02 Å [GeN₆ octahedron, angles 86 to 94°]. N has 4 Ge (1 at 1.93 and 3 at 2.02 Å). The shortest Ge–Ge distance is 2.96 Å.", "Formation energy: 0.276 eV per atom, from Ge (space group Fd-3m) and N₂ molecules.", "Magnetism: no moments survive from a start with parallel spins.", "Band gap (RPBE): 1.66 eV, direct, at Γ. The valence bands are as high at a point near k = (0.56, 0.56, 0), to within 0.01 eV. Here k is in the reciprocal axes of the conventional cell."]}, "run_times": {"this_calculation": ["RPBE single point, 2 runs (14 atoms): 6 s (7×7×7 k-mesh) and 7 s (4×4×4 k-mesh, spin-polarised) on 4 vCPUs (AMD EPYC).", "RPBE relaxation (14 atoms, 4×4×4 k-mesh, 7 steps): 33 s on 4 vCPUs (AMD EPYC).", "RPBE single point with band energies, 2 runs (14 atoms, 4×4×4 k-mesh): 4 s (bands at 9 k-points) and 6 s (bands at 33 k-points) on 4 vCPUs (AMD EPYC).", "Together these used 3.7 vCPU-minutes."]}}